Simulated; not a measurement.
{"formula": "MgFeNpO6", "space_group": "P-31c", "property": "relaxed structure and formation energy", "method": {"name": "r²SCAN+U (U = 2.5 eV on Fe)", "program": "dft", "known_error": "On oxides and halides with a U in our tests, it missed measured formation enthalpies by 0.03 eV per atom and volumes by 1% on average."}, "notes": ["A learned potential took the relaxation's first steps, and DFT finished it. No distortion of lower symmetry was looked for, except any that an order of spins or orbitals brings, so the crystal may be unstable against one.", "The values with spin–orbit coupling rest on a further run, with no atom moved and the spins started along c. All the others leave it out. With Pa to Cm we haven't tested the coupling's effect on the formation energy against measurement, and it can differ much between functionals and between programs.", "The hull is built from a list of measured and predicted phases of these elements, in the same method. Most of those were relaxed by a learned potential and then loosely by DFT, which in a few left the potential's cell as it was.", "The energies of the metals with a U, and of O₂, F₂ and Cl₂, each have a shift that is fitted to measured formation enthalpies.", "The formation energy is relative to hcp Mg, Fe's fitted energy, α-Np and O₂'s fitted energy.", "Our list of phases has no other structure of this formula, so none was compared.", "Neptunium has no stable isotope, so this crystal is radioactive.", "Its gap is called direct or indirect in the zone of the magnetic cell, which is twice as large as the crystal's primitive cell and folds its bands.", "In our tests on oxides, the gap in r²SCAN with a U missed measured ones by 0.5 eV on average, and was about as often too wide as too narrow.", "With spin–orbit coupling a gap in r²SCAN+U is usually too narrow, so it needn't be nearer the real one than the gap without.", "r²SCAN+U can choose the wrong magnetic order, or give one to a crystal that really has none."], "caution": "Some of these results are doubtful; see the notes after them.", "structure": {"cell": {"a": 5.206, "c": 8.779}, "sites": [["Mg", "2c", "1/3", "2/3", 0.25], ["Fe", "2b", 0, 0, 0], ["Np", "2d", "2/3", "1/3", 0.25], ["O", "12i", 0.0091, 0.335, 0.6284]], "relaxed_in": "r²SCAN+U (U = 2.5 eV on Fe)", "before_relaxation": {"source": "a calculated one from the Alexandria database", "space_group": "P-31c", "cell": {"a": 5.255, "c": 8.898}, "sites": [["Mg", "2c", "1/3", "2/3", 0.25], ["Fe", "2b", 0, 0, 0], ["Np", "2d", "2/3", "1/3", 0.25], ["O", "12i", 0.0107, 0.3357, 0.6286]]}}, "values": {"formation_energy_eV_per_atom": -2.416, "energy_above_hull_meV_per_atom": 146, "band_gap_eV": 1.04, "gap_is_direct": false, "least_direct_gap_eV": 1.07, "density_g_per_cm3": 6.66, "volume_Å3_per_atom": 11.45, "magnetic_order": "antiferromagnetic", "kind_of_order_is_decided_in_this_method": true, "net_moment_μB_per_formula_unit": 0.0, "formation_energy_with_spin_orbit_eV_per_atom": -2.462, "band_gap_with_spin_orbit_eV": 0.88, "dimensions_of_bonding": 3, "is_polar": false, "nearest_neighbours_Å": {"Np–O": 2.01, "Fe–O": 2.06, "Mg–O": 2.07}, "neighbours": {"Mg": "6 O at 2.07 Å [MgO₆ octahedron, angles 84 to 96°]", "Fe": "6 O at 2.06 Å [FeO₆ octahedron]", "Np": "6 O at 2.01 Å [NpO₆ octahedron, angles 84 to 95°]", "O": "1 Np at 2.01 Å, 1 Fe at 2.06 Å and 1 Mg at 2.07 Å"}, "shortest_distances_of_other_pairs_Å": {"Mg–Np": 3.01, "Mg–Fe": 3.72, "Fe–Np": 3.72}, "lowest_mixture_of_other_formulas": [{"formula": "MgNpO4", "space_group": "Cmmm", "share_of_atoms": 0.667, "formation_energy_eV_per_atom": -3.133, "structure_is_by_analogy": true}, {"formula": "Fe2O3", "space_group": "R-3c", "share_of_atoms": 0.278, "formation_energy_eV_per_atom": -1.703, "structure_is_from": "the Materials Project"}, {"formula": "O2", "share_of_atoms": 0.056}], "energy_above_that_mixture_meV_per_atom": 146}, "notes_on_the_results": {"notes": ["Through its 6 O, Mg shares edges with 3 Np, and corners with 6 Fe. Through its 6 O, Fe shares corners with 6 Mg and 6 Np. Through its 6 O, Np shares edges with 3 Mg, and corners with 6 Fe.", "Occupations of the d shells' natural orbitals, out of 1 for each spin, with U = 2.5 eV on Fe: Fe, majority 1.00, 0.99 × 2, 0.98 × 2 and minority 0.25 × 2, 0.10, 0.07 × 2.", "Its band edges weren't searched for again with spin–orbit coupling, so its gap with that may be too wide."]}, "run_times": {"relaxation_and_ground_state": ["The learned potential PET-OMat, first guess at the structure, which DFT may not use (18 atoms): 8 s on 4 vCPUs (Intel Xeon).", "r²SCAN+U single point, 8 runs (18 atoms): from 21 s (75 k-points, light settings) to 56 s (48 k-points, spin-polarised) on 4 vCPUs (Intel Xeon), summing to 5.2 min.", "r²SCAN+U single point, 9 runs (spin-polarised): from 21 s (36 atoms, 50 k-points, light settings) to 77 s (72 atoms, 24 k-points, light settings) on 16 vCPUs (Intel Xeon), summing to 6.1 min.", "r²SCAN+U relaxation (18 atoms, 144 k-points, spin-polarised, 6 steps): 79 s on 16 vCPUs (Intel Xeon).", "r²SCAN+U single point with band energies, 3 runs (36 atoms, spin-polarised): from 29 s (16 k-points, bands at 14 k-points) to 98 s (96 k-points, bands at 46 k-points) on 16 vCPUs (Intel Xeon), summing to 3.3 min.", "r²SCAN+U+SOC single point with band energies (36 atoms, 16 k-points, bands at 14 k-points): 5.2 min on 16 vCPUs (Intel Xeon).", "Together these used 4.6 vCPU-hours."]}}